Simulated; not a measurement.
{"formula": "LiFePO4", "space_group": "Pnma", "property": "the electronic and static permittivities, Born charges and optical vibrations at Γ", "method": {"name": "the dielectric response, starting from the crystal as relaxed in r²SCAN0", "program": "our DFT code", "run_in": "PBEsol+U", "as_run": ["Perturbation theory here doesn't take r²SCAN0 with spin, so the crystal was relaxed again in PBEsol+U, with a U of 3.5 eV on Fe. Its cell is then 1.7% larger, and its gap on the k-mesh is 3.25 eV."], "in_general": "Perturbation theory gives the electronic permittivity and Born charges, without dispersion corrections. Where it can't take the ground state's functional, the crystal is relaxed in another. Harmonic vibrations give the ions' part. Against measurements, r²SCAN's electronic permittivity was typically 5% off (HSE06's 2%), at worst 31% high or 66% low, and the top frequency 3%. Across 120 crystals, r²SCAN's static permittivity was typically 4% off below 20, and 21% above. Our DFT code gives the electrons' response and force constants. A repeat uses VASP. Our own scripts take slopes where VASP gives only forces or Berry phases, impose symmetry and sum rules, find the modes, and apply Gonze and Lee's formulas.", "caveats": ["In our tests on other crystals, without a U, PBEsol's electronic permittivity was typically 10% above measurement, and more at narrow gaps."]}, "notes": ["Perturbation theory here doesn't take r²SCAN0 with spin, so the crystal was relaxed again in PBEsol+U, with a U of 3.5 eV on Fe. Its cell is then 1.7% larger, and its gap on the k-mesh is 3.25 eV. In our tests on other crystals, without a U, PBEsol's electronic permittivity was typically 10% above measurement, and more at narrow gaps.", "Our DFT code calculated the response to a field and the vibrations at Γ by perturbation theory in PBEsol+U, for the relaxed crystal, in its magnetic order."], "structure": {"cell": {"a": 10.254, "b": 5.971, "c": 4.653}, "sites": [["Li", "4a", 0, 0, 0], ["Fe", "4c", 0.2187, 0.25, 0.4726], ["P", "4c", 0.406, 0.25, 0.9173], ["O", "4c", 0.0437, 0.25, 0.7089], ["O", "4c", 0.4048, 0.25, 0.2424], ["O", "8d", 0.1652, 0.5463, 0.2855]], "relaxed_in": "r²SCAN0", "starting_structure": "a measured one from the Crystallography Open Database"}, "values": {"electronic_permittivity": 3.23, "static_permittivity": 8.8, "refractive_index": 1.799, "birefringence": 0.024, "lowest_optical_vibration_at_Γ_in_cm⁻¹": 83, "highest_vibration_at_Γ_without_the_longitudinal_shift_in_cm⁻¹": 1102, "highest_vibration_at_Γ_with_the_longitudinal_shift_in_cm⁻¹": 1137}, "notes_on_the_results": {"notes": ["Electronic permittivity ε∞, with the ions held: 3.24 along a, 3.28 along b and 3.19 along c, with a mean of 3.23. Well below the gap and above the vibrations, the mean gives a refractive index of 1.799, and the birefringence is 0.024.", "Born charges in e, as means over directions: Li +1.12 (principal values +0.84, +1.17 and +1.35), Fe +2.39 (principal values +2.07, +2.50 and +2.60), P +3.44, O1 −1.70 (principal values −2.46, −1.37 and −1.27), O2 −1.64 (principal values −2.41, −1.34 and −1.19), O3 −1.80 (principal values −2.58, −1.67 and −1.16).", "Static permittivity, with the ions free and the cell held: 9.33 along a, 8.75 along b and 8.30 along c, with a mean of 8.79. Of the 5.56 that the ions add to the mean, 1.28 comes from the vibration at 226 cm⁻¹ (kinetic energy 49% Li, 27% O and 16% Fe), 0.59 from that at 343 cm⁻¹ (50% Li and 40% O) and 0.52 from that at 185 cm⁻¹ (69% O and 24% Fe). The polar vibrations' mean frequency, weighted by what each adds and taken over inverse squares, is 263 cm⁻¹.", "Optical vibrations at Γ, without the longitudinal shift, run from 83 to 1102 cm⁻¹, and number 81. The lowest one's kinetic energy is 44% O, 24% P and 22% Fe, and the highest one's 56% O and 42% P. With the field that a long polar wave brings, the highest frequency in any direction is 1137 cm⁻¹."]}, "run_times": {"this_calculation": ["Our DFT code, PBEsol+U single point, 2 runs (28 atoms, 36 k-points, spin-polarised): 55 to 62 s each on 4 vCPUs.", "Our DFT code, PBEsol+U single point (28 atoms, 140 k-points, spin-polarised): 54 s on 16 vCPUs (AMD EPYC).", "Our DFT code, PBEsol+U search for the lowest filling of the orbitals (28 atoms, 18 k-points, spin-polarised, light settings): 87 s on 4 vCPUs (AMD EPYC).", "Our DFT code, PBEsol+U relaxation (28 atoms, 36 k-points, spin-polarised, 8 steps): 65 s on 16 vCPUs (AMD EPYC).", "Our DFT code, PBEsol+U single point with band energies, 2 runs (28 atoms, 140 k-points, spin-polarised): 37 s (bands at 15 k-points) and 59 s (bands at 73 k-points) on 16 vCPUs (AMD EPYC).", "Our DFT code, PBEsol+U DFPT Γ-point phonons, permittivity and Born charges with their ground state (28 atoms, 36 k-points, spin-polarised): 43 min on 16 vCPUs (AMD EPYC).", "Together these used 13 vCPU-hours."]}}